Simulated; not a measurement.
{"formula": "Ho2Cu(SO4)2(TeO3)2", "space_group": "P-1", "property": "electronic permittivity and Born charges", "method": {"name": "HSE06 perturbation theory, with the ions held, on the structure from r²SCAN, in its magnetic order", "program": "our DFT code", "known_error": "In our tests of HSE06 on 15 magnetic insulators, beside four in which it gave no value or didn't finish, the electronic permittivity was typically 6% from the measured one, and no crystal's mean error was much over 10%, except in two compounds of Eu, whose values were 20 and 51% too high, but no tested crystal had 4f in the core."}, "notes": ["The indices and the reflectance, at normal incidence, hold well below the gap and above the vibrations, and the polarisability is by Clausius and Mossotti's relation. A single permittivity is a mean over directions, and the single index and the reflectance follow from the mean electronic permittivity. The principal indices are listed lowest first, and the birefringence is their spread.", "Tensors have x along a and y in the plane of a and b, and a Born tensor is that of the atom at its site's listed position, with a row for each direction of the field. An element's sites are numbered in the structure's order.", "The structure's stability wasn't tested in HSE06.", "The values leave out spin–orbit coupling.", "The remaining notes are on the crystal's structure and ground state.", "Ho is calculated as trivalent, with its 4f electrons held in the core, so their moment and levels are left out. Its PAW file is pslibrary's, regenerated with an added f projector that was set by agreement with VASP.", "The ground state's values with spin–orbit coupling are our DFT code's without it, plus the changes that VASP finds in r²SCAN, since our DFT code can't add it with our PAW files that hold 4f electrons in the core.", "r²SCAN can choose the wrong magnetic order, or give one to a crystal that really has none."], "caution": "The crystal's structure or ground state is in some doubt; see the notes after the results.", "structure": {"cell": {"a": 5.149, "b": 7.81, "c": 8.092, "alpha": 62.42, "beta": 74.06, "gamma": 85.23}, "sites": [["Ho", "2i", 0.0658, 0.2504, 0.5209], ["Cu", "1a", 0, 0, 0], ["Te", "2i", 0.4929, 0.7266, 0.1539], ["S", "2i", 0.2576, 0.7463, 0.7497], ["O", "2i", 0.1484, 0.584, 0.7374], ["O", "2i", 0.1423, 0.7427, 0.9374], ["O", "2i", 0.1761, 0.9219, 0.5929], ["O", "2i", 0.2521, 0.5586, 0.3896], ["O", "2i", 0.252, 0.9275, 0.158], ["O", "2i", 0.2708, 0.187, 0.7547], ["O", "2i", 0.4457, 0.26, 0.288]], "relaxed_in": "r²SCAN", "starting_structure": "a measured one from the Crystallography Open Database"}, "values": {"electronic_permittivity": 3.32, "refractive_index": 1.82, "principal_refractive_indices": [1.751, 1.842, 1.867], "birefringence": 0.116, "reflectance_below_the_gap": 0.085, "electronic_polarisability_Å3_per_formula_unit": 28.8, "electronic_permittivity_tensor": [[3.49, 0.01, 0.02], [0.01, 3.19, -0.16], [0.02, -0.16, 3.27]], "born_charges_e": [{"site": "Ho", "mean": 4.12, "tensor": [[4.28, -0.14, 0.12], [0.15, 3.82, 0.24], [-0.02, 0, 4.25]]}, {"site": "Cu", "mean": 2.09, "tensor": [[2.49, 0.03, -0.2], [-0.2, 1.79, -0.5], [-0.05, 0.03, 1.98]]}, {"site": "Te", "mean": 3.72, "tensor": [[4.32, 0.08, -0.04], [0.11, 3.49, -0.7], [0.13, -0.84, 3.34]]}, {"site": "S", "mean": 3.81, "tensor": [[3.58, -0.05, 0.42], [-0.25, 3.98, 0.58], [-0.09, 0.45, 3.87]]}, {"site": "O1", "mean": -1.7, "tensor": [[-1.63, -0.17, -0.5], [-0.27, -2.2, -0.09], [-0.42, -0.02, -1.28]]}, {"site": "O2", "mean": -1.69, "tensor": [[-1.31, 0.01, -0.2], [0.09, -1.59, -0.9], [-0.04, -0.84, -2.16]]}, {"site": "O3", "mean": -1.75, "tensor": [[-1.44, 0.22, -0.68], [0.29, -2.11, 0.42], [-0.59, 0.38, -1.69]]}, {"site": "O4", "mean": -1.98, "tensor": [[-1.68, 0.07, 0.89], [-0.38, -1.93, 0.84], [0.96, 0.45, -2.33]]}, {"site": "O5", "mean": -1.89, "tensor": [[-2.14, 0.67, 0.26], [0.46, -1.76, 0.25], [-0.14, 0.7, -1.75]]}, {"site": "O6", "mean": -1.98, "tensor": [[-2.77, -1.07, -0.74], [-0.58, -1.34, -0.09], [-0.35, -0.06, -1.84]]}, {"site": "O7", "mean": -1.7, "tensor": [[-2.47, 0.37, 0.58], [0.47, -1.24, -0.3], [0.59, -0.24, -1.39]]}]}, "ground_state": {"method": "r²SCAN", "program": "our DFT code", "energy_above_hull_meV_per_atom": 0, "magnetic_order_without_4f_moments": "antiferromagnetic"}, "notes_on_the_results": {"notes": ["The remaining notes are on the crystal's structure and ground state.", "Without a U, the gap in r²SCAN of a compound with moments on an open d shell can be several times too narrow."]}, "run_times": {"this_property": ["Our DFT code, HSE06 single point (42 atoms, 12 k-points, spin-polarised): 20 min on 16 vCPUs (AMD EPYC).", "Our DFT code, HSE06 DFPT permittivity and Born charges with their ground state (42 atoms, 12 k-points, spin-polarised): 42 min on 32 vCPUs (AMD EPYC).", "Together these used 28 vCPU-hours."]}}